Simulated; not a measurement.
{"layers_of": "H", "formula": "H", "series": "Only the coverage changes.", "face": "CsCl-type RuSi(110)", "about": "Part of a network of reactions for the thermal atomic layer deposition of RuSi on itself. The slab was cut from the crystal at rev-vdW-DF2's lattice (a = 2.931 Å), and is 6.3 Å thick, with its lowest 50% of atoms held and Ru and Si outermost. In rev-vdW-DF2 it had the lowest surface energy of 8 endings of 5 low-index faces that aren't polar, each in its smallest cell, at chemical potentials midway between those of the film's equilibria with its two neighbouring solids. In rev-vdW-DF2's tests of this slab with Cl, CO and an adatom, a finer k-mesh than the energies' moved an energy of adsorption by up to 0.03 eV (1.5%), a wider cell (where the site was the same) by 0.02 eV (1.1%), and more held layers by 0.04 eV (2.2%), where the percentages are of those energies' mean size. The film is taken to be this form of the crystal, though it may grow in another, or be amorphous.", "method": "Plane-wave PAW DFT in our DFT code. rev-vdW-DF2 made the structures and vibrations, from starts that learned potentials proposed, and r²SCAN+rVV10, optB88-vdW and RPBE are single points on those structures. optB88-vdW is close kin to rev-vdW-DF2, so their agreement shows little. RPBE has no dispersion, so it binds large fragments too weakly, to the slab and to each other. A star marks what is adsorbed. Energies are electronic, with no zero-point energy unless they say so. PET-MAD ran with D3 dispersion. The slab is Ru32Si32, with its lowest 32 atoms held, in a cell of 0.97 nm² by 22.5 Å, with a dipole correction. Its k-mesh is 2×2 shifted for structures and 3×3 for energies, which are extrapolated from a Gaussian smearing of 0.2 eV. Each energy had a search for lower electronic states. rev-vdW-DF2's also tested for a magnet, and the other methods have spin only where it found one. Each layer is the lowest that was found with every copy whole and touching the slab, and with no atom of the slab over about 1.8 Å from its site. It has to repeat with the cell, so an order that doesn't fit is missed. Copies may not come within bonding distance, of about 1.25 single bonds, except by metal, Si or B atoms, or as bare P. Nothing here tests a layer against breaking up, or against a compound of the film.", "known_errors": ["Against 9 binding energies of H, O and small molecules on Ru, Rh and Ir, derived from measurements, the mean absolute error was 0.33 eV (29% of the mean size) in rev-vdW-DF2, 0.49 (43%) in r²SCAN+rVV10, 0.33 (29%) in optB88-vdW and 0.29 (25%) in RPBE. In rev-vdW-DF2, all of them were too strong. RPBE's error is mostly that of NH₃ and two alkanes, which it binds too weakly or not at all. In rev-vdW-DF2, 7 differences between them of over 0.2 eV (0.61 on average) were 25% off, and 100% had the right sign. So rev-vdW-DF2 missed our pass mark (0.2 eV and 25%, with differences under 50% off and 85% right in sign). Trends between faces are barely tested. No measured case had a halogen, a precursor or a large ligand, or was on Mo or a compound.", "Against the 7 densest layers seen in vacuum on Ru and Rh, the mean absolute error was 0.10 of a layer (17% of the mean size) in rev-vdW-DF2, 0.14 (23%) in r²SCAN+rVV10, 0.10 (17%) in optB88-vdW and 0.08 (14%) in RPBE. Ours end where one more molecule binds by under 30 kT, partly at assumed temperatures, and Cl's and Br's were 56% and 31% too dense in rev-vdW-DF2, though slow sticking may limit the measured ones. Against 2 measured falls of binding with coverage on Ru, the mean absolute error was 0.18 eV (41% of the mean size) in rev-vdW-DF2, 0.15 (34%) in r²SCAN+rVV10, 0.18 (40%) in optB88-vdW and 0.07 (16%) in RPBE. So rev-vdW-DF2 met our pass mark (20% in the layers, and 0.2 eV and 50% in the falls). No measured case was of a large ligand, or on Mo or a compound.", "For 42 random fragments and faces, a search twice as long from another seed differed by 0.010 eV a copy on average over 216 counts (4% of their mean change with coverage), and 0.24 at worst, where no atom of the slab had moved by over 0.8 Å. Where one had, it was 0.037 eV a copy on average over 69 counts (11% of their mean change with coverage), and 0.23 at worst.", "In 54 random cases with no spin in the narrower cells, VASP's r²SCAN+rVV10 gave the changes in a copy's mean energy with coverage within 0.011 eV of this program's on average (2.4% of their mean size), and 0.05 eV at worst."], "search": "At each count the learned potential PET-MAD began 64 to 96 relaxations, of ordered and random arrangements and of changes to the lowest. Another learned potential also ranked the lowest, with short anneals. DFT relaxed up to 4 of each count, and a lower one may exist.", "reaction": "½ H2(g) → H*", "how_to_read": "A further copy's energy is the mean for those added since the row before. Structures have z from the clean slab's highest atom. Only the last listed copy vibrates, with everything else still, and it needn't be a typical one.", "clean_face_in_rev-vdW-DF2": {"sides_Å": [[10.15, 0.0], [-3.38, 9.57]], "repeats_of_its_smallest_cell": 8, "work_function_eV": 5.14, "highest_atoms_Å": "Si 6.77 5.98 -2.09; Si 1.69 5.98 -2.09; Si 5.08 3.59 -2.09; Si 8.46 1.20 -2.09; Si 0.00 3.59 -2.09; Si 3.38 1.20 -2.09; Si 3.38 8.38 -2.09; Si -1.69 8.37 -2.09; Ru 4.23 5.98 -2.18; Ru -0.85 5.98 -2.18; Ru 2.54 3.59 -2.18; Ru 5.92 1.20 -2.18; Ru 7.61 3.59 -2.18; Ru 0.85 1.20 -2.18; Ru 0.85 8.37 -2.18; Ru 5.92 8.37 -2.18; Si 5.08 7.18 0.00; Si 0.00 7.18 0.00; Si 3.39 4.79 0.00; Si 6.77 2.39 0.00; Si -1.69 4.79 0.00; Si 1.69 2.39 0.00; Si 5.08 0.00 0.00; Si 0.00 0.00 0.00; Ru 5.92 4.79 -0.15; Ru 0.85 4.79 -0.15; Ru 4.23 2.39 -0.15; Ru 7.62 0.00 -0.15; Ru -0.85 2.39 -0.15; Ru 2.54 0.00 -0.15; Ru 2.54 7.18 -0.15; Ru -2.54 7.18 -0.15"}, "layers": [{"copies": 1, "per_nm²": 1.0, "each_further_copy_eV": {"rev-vdW-DF2": -0.22, "r²SCAN+rVV10": -0.28, "optB88-vdW": -0.19, "RPBE": -0.09, "range": "0.19 eV, 97% of their mean size (0.09 eV without RPBE)", "signs": "agree"}, "in_rev-vdW-DF2": {"copies_by_their_bonds": {"H to 1 Ru": 1}, "bonds_to_the_slab_Å": {"H–Ru": "1.64"}, "mean_bader_charge_e": -0.15, "work_function_eV": 5.17, "largest_move_of_a_slab_atom_Å": 0.06, "the_last_copy's_wavenumbers_cm-1": "270 444 1854", "structure_Å": "H -2.54 7.18 1.55"}}, {"copies": 4, "per_nm²": 4.1, "each_further_copy_eV": {"rev-vdW-DF2": -0.31, "r²SCAN+rVV10": -0.38, "optB88-vdW": -0.27, "RPBE": -0.17, "range": "0.21 eV, 74% of their mean size (0.11 eV without RPBE)", "signs": "agree"}, "mean_of_all_copies_eV": {"rev-vdW-DF2": -0.29, "r²SCAN+rVV10": -0.35, "optB88-vdW": -0.25, "RPBE": -0.15}, "in_rev-vdW-DF2": {"copies_by_their_bonds": {"H to 1 Ru": 4}, "bonds_to_the_slab_Å": {"H–Ru": "1.64"}, "to_the_nearest_other_copy_Å": "4.14", "mean_bader_charge_e": -0.14, "work_function_eV": 5.22, "largest_move_of_a_slab_atom_Å": 0.05, "the_last_copy's_wavenumbers_cm-1": "306 480 1870", "structure_Å": "H 4.23 2.40 1.53; H 7.61 0.00 1.53; H 0.84 4.79 1.53; H -2.54 7.18 1.53"}}, {"copies": 6, "per_nm²": 6.2, "each_further_copy_eV": {"rev-vdW-DF2": -0.06, "r²SCAN+rVV10": -0.06, "optB88-vdW": -0.04, "RPBE": 0.1, "range": "0.16 eV, of values near zero (0.02 eV without RPBE)", "signs": "differ, but only by RPBE's"}, "mean_of_all_copies_eV": {"rev-vdW-DF2": -0.21, "r²SCAN+rVV10": -0.26, "optB88-vdW": -0.18, "RPBE": -0.07}, "in_rev-vdW-DF2": {"copies_by_their_bonds": {"H to 1 Ru": 6}, "bonds_to_the_slab_Å": {"H–Ru": "1.64"}, "to_the_nearest_other_copy_Å": "3.02", "mean_bader_charge_e": -0.14, "work_function_eV": 5.4, "largest_move_of_a_slab_atom_Å": 0.07, "the_last_copy's_wavenumbers_cm-1": "284 517 1871", "structure_Å": "H 7.58 -0.08 1.54; H 2.35 0.13 1.55; H 4.26 2.48 1.54; H 7.54 7.12 1.54; H -0.66 2.26 1.55; H 0.92 4.84 1.54"}}, {"copies": 8, "per_nm²": 8.2, "each_further_copy_eV": {"rev-vdW-DF2": -0.12, "r²SCAN+rVV10": -0.18, "optB88-vdW": -0.07, "RPBE": 0.01, "range": "0.19 eV, of values near zero (0.11 eV without RPBE)", "signs": "too near zero to tell"}, "mean_of_all_copies_eV": {"rev-vdW-DF2": -0.19, "r²SCAN+rVV10": -0.24, "optB88-vdW": -0.15, "RPBE": -0.05}, "in_rev-vdW-DF2": {"copies_by_their_bonds": {"H to 1 Ru": 8}, "bonds_to_the_slab_Å": {"H–Ru": "1.63 to 1.64"}, "to_the_nearest_other_copy_Å": "1.80 to 3.17", "mean_bader_charge_e": -0.14, "work_function_eV": 5.39, "largest_move_of_a_slab_atom_Å": 0.16, "the_last_copy's_wavenumbers_cm-1": "296 560 1851", "structure_Å": "H 7.67 0.09 1.55; H 0.79 4.70 1.55; H 5.62 5.00 1.51; H 4.23 2.39 1.53; H -2.54 7.18 1.53; H 1.80 7.70 1.38; H 3.27 6.66 1.38; H 2.85 -0.22 1.51"}}, {"copies": 10, "per_nm²": 10.3, "each_further_copy_eV": {"rev-vdW-DF2": -0.18, "r²SCAN+rVV10": -0.25, "optB88-vdW": -0.13, "RPBE": -0.05, "range": "0.20 eV, 131% of their mean size (0.12 eV without RPBE)", "signs": "agree"}, "mean_of_all_copies_eV": {"rev-vdW-DF2": -0.19, "r²SCAN+rVV10": -0.24, "optB88-vdW": -0.15, "RPBE": -0.05}, "in_rev-vdW-DF2": {"copies_by_their_bonds": {"H to 1 Ru": 10}, "bonds_to_the_slab_Å": {"H–Ru": "1.63 to 1.64"}, "to_the_nearest_other_copy_Å": "1.82 to 2.92", "mean_bader_charge_e": -0.14, "work_function_eV": 5.34, "largest_move_of_a_slab_atom_Å": 0.15, "the_last_copy's_wavenumbers_cm-1": "289 579 1878", "structure_Å": "H 9.15 2.50 1.51; H 7.58 0.04 1.54; H 0.79 4.81 1.54; H 6.69 4.24 1.36; H 4.27 2.35 1.54; H -2.49 7.16 1.54; H 5.20 5.30 1.37; H 1.77 7.72 1.36; H 3.26 6.67 1.37; H 2.69 -0.11 1.51"}}, {"copies": 12, "per_nm²": 12.3, "each_further_copy_eV": {"rev-vdW-DF2": -0.1, "r²SCAN+rVV10": -0.22, "optB88-vdW": -0.02, "RPBE": 0.0, "range": "0.22 eV, of values near zero (0.20 eV without RPBE)", "signs": "too near zero to tell"}, "mean_of_all_copies_eV": {"rev-vdW-DF2": -0.17, "r²SCAN+rVV10": -0.24, "optB88-vdW": -0.13, "RPBE": -0.04}, "in_rev-vdW-DF2": {"copies_by_their_bonds": {"H to 1 Ru": 12}, "bonds_to_the_slab_Å": {"H–Ru": "1.64"}, "to_the_nearest_other_copy_Å": "1.84 to 3.08", "mean_bader_charge_e": -0.14, "work_function_eV": 5.13, "largest_move_of_a_slab_atom_Å": 0.14, "the_last_copy's_wavenumbers_cm-1": "262 622 1869", "structure_Å": "H 6.67 4.25 1.34; H 5.17 5.32 1.34; H 1.79 0.53 1.34; H 1.79 7.71 1.34; H -0.10 9.04 1.34; H 3.29 6.65 1.34; H 0.85 4.79 1.54; H 8.56 2.92 1.34; H 4.23 2.39 1.54; H 7.61 0.00 1.54; H -0.10 1.86 1.34; H -2.54 7.18 1.54"}}, {"copies": 14, "per_nm²": 14.4, "each_further_copy_eV": {"rev-vdW-DF2": -0.05, "r²SCAN+rVV10": -0.16, "optB88-vdW": 0.04, "RPBE": 0.06, "range": "0.22 eV, of values near zero (0.20 eV without RPBE)", "signs": "differ"}, "mean_of_all_copies_eV": {"rev-vdW-DF2": -0.16, "r²SCAN+rVV10": -0.23, "optB88-vdW": -0.1, "RPBE": -0.03}, "in_rev-vdW-DF2": {"copies_by_their_bonds": {"H to 1 Ru": 14}, "bonds_to_the_slab_Å": {"H–Ru": "1.64"}, "to_the_nearest_other_copy_Å": "1.86 to 3.07", "mean_bader_charge_e": -0.15, "work_function_eV": 4.91, "largest_move_of_a_slab_atom_Å": 0.14, "the_last_copy's_wavenumbers_cm-1": "499 517 1864", "structure_Å": "H 6.70 4.26 1.33; H 5.16 5.32 1.33; H 1.78 0.54 1.33; H 1.79 7.73 1.33; H -0.10 9.02 1.33; H 3.29 6.64 1.33; H 0.75 4.86 1.53; H 8.53 2.91 1.33; H 6.85 7.72 1.33; H 4.33 2.32 1.53; H 8.38 -0.54 1.33; H -0.09 1.86 1.33; H -1.78 6.64 1.33; H 6.85 0.54 1.33"}}, {"copies": 16, "per_nm²": 16.5, "each_further_copy_eV": {"rev-vdW-DF2": -0.05, "r²SCAN+rVV10": -0.15, "optB88-vdW": 0.04, "RPBE": 0.07, "range": "0.22 eV, of values near zero (0.19 eV without RPBE)", "signs": "differ"}, "mean_of_all_copies_eV": {"rev-vdW-DF2": -0.14, "r²SCAN+rVV10": -0.22, "optB88-vdW": -0.08, "RPBE": -0.02}, "in_rev-vdW-DF2": {"copies_by_their_bonds": {"H to 1 Ru": 16}, "bonds_to_the_slab_Å": {"H–Ru": "1.64"}, "to_the_nearest_other_copy_Å": "1.88", "mean_bader_charge_e": -0.15, "work_function_eV": 4.62, "largest_move_of_a_slab_atom_Å": 0.13, "the_last_copy's_wavenumbers_cm-1": "488 553 1882", "structure_Å": "H -0.08 1.85 1.32; H 6.85 7.72 1.32; H 3.46 2.94 1.32; H 5.00 1.85 1.32; H -1.77 6.64 1.32; H 1.61 4.24 1.32; H 5.00 9.03 1.32; H 1.77 7.72 1.32; H 8.54 2.93 1.32; H 0.08 5.33 1.32; H 6.84 0.54 1.32; H 3.31 6.63 1.32; H 6.69 4.24 1.32; H 5.16 5.33 1.32; H -0.08 9.03 1.32; H 1.77 0.55 1.32"}}, {"copies": 20, "per_nm²": 20.6, "mean_of_all_copies_eV": {"rev-vdW-DF2": -0.03, "r²SCAN+rVV10": -0.09, "optB88-vdW": -0.01, "RPBE": 0.08}, "in_rev-vdW-DF2": {"copies_by_their_bonds": {"H to 1 Ru": 15, "H to 1 Si": 3, "H to 1 Ru and 1 Si": 1, "H to 2 Ru": 1}, "bonds_to_the_slab_Å": {"H–Ru": "1.61 to 1.77", "H–Si": "1.50 to 1.88"}, "to_the_nearest_other_copy_Å": "1.76 to 2.18", "mean_bader_charge_e": -0.25, "work_function_eV": 4.6, "largest_move_of_a_slab_atom_Å": 0.97, "the_last_copy_is_bonded": "H to 1 Ru", "the_last_copy's_wavenumbers_cm-1": "485 639 1960", "structure_Å": "H 5.10 7.10 2.30; H 4.95 8.99 1.29; H 1.81 7.76 1.25; H 5.17 5.12 1.38; H 6.95 7.75 1.38; H 0.02 9.01 1.31; H 4.62 1.82 1.46; H 6.64 2.42 2.33; H -0.10 1.95 1.54; H 1.58 4.31 1.31; H 8.81 3.38 1.16; H 0.11 5.44 1.30; H 6.87 4.32 1.27; H -1.84 6.52 1.27; H 1.82 0.42 1.38; H 3.49 3.30 1.24; H 1.80 2.39 2.37; H 3.18 6.67 1.43; H 8.31 1.48 0.96; H 3.42 9.81 1.56"}}, {"copies": 23, "per_nm²": 23.7, "mean_of_all_copies_eV": {"rev-vdW-DF2": 0.02, "r²SCAN+rVV10": -0.03, "optB88-vdW": 0.04, "RPBE": 0.14}, "in_rev-vdW-DF2": {"copies_by_their_bonds": {"H to 1 Ru": 11, "H to 2 Ru": 4, "H to 1 Si": 4, "H to 1 Ru and 1 Si": 4}, "bonds_to_the_slab_Å": {"H–Ru": "1.62 to 1.82", "H–Si": "1.50 to 1.86"}, "to_the_nearest_other_copy_Å": "1.62 to 2.22", "mean_bader_charge_e": -0.26, "work_function_eV": 4.37, "largest_move_of_a_slab_atom_Å": 1.23, "the_last_copy_is_bonded": "H to 1 Ru", "the_last_copy's_wavenumbers_cm-1": "544 625 1813", "structure_Å": "H 0.87 5.96 0.77; H -0.19 7.54 2.53; H 5.41 7.10 2.50; H 0.34 2.93 0.70; H 6.62 2.69 2.47; H -2.79 7.79 1.54; H 6.71 0.03 1.41; H -0.50 1.57 1.40; H 2.83 6.27 1.38; H 8.59 3.01 1.56; H 5.28 1.50 1.05; H 2.08 2.58 2.48; H 4.74 5.46 1.05; H 7.74 1.23 0.80; H 6.58 4.75 1.51; H 4.05 2.96 1.52; H 1.78 7.67 1.64; H 8.68 6.29 1.06; H 5.02 9.04 1.59; H 0.52 4.60 1.57; H -0.19 9.57 1.52; H 3.64 7.69 0.80; H -1.92 10.47 1.10"}}], "denser_layers": "The search stopped at our limit of 24 copies a nm². The last rows may lie past any real saturation.", "whether_the_methods_agree_on_further_copies": {"margin_eV": 0.05, "on_each_member's_sign": {"agree": 2, "disagree": 3, "too_close_to_tell": 3}, "on_each_pair's_order": {"agree": 18, "disagree": 2, "too_close_to_tell": 8}}, "doubts": ["Some of these results are doubtful; see the notes after them."], "notes_on_the_results": {"doubts": ["With 20, 23 in the cell, atoms of the slab move by up to 1.2 Å, which the listed structures don't show. So those energies include a lifting of atoms or a rebuilding of the face, which wasn't searched for itself. They can lie several eV a cell above the lowest, so no further copy's energy is listed between such a row and the next."]}, "run_times": ["a search for a fragment's layers with the learned potential PET-MAD (87 atoms): 1,477 s on 16 vCPUs (AMD EPYC).", "anneals by molecular dynamics, and relaxations with a learned potential, and not DFT, 10 runs (65 to 87 atoms): 22 to 118 s each on one shared H100.", "relaxations with a learned potential, and not DFT, 10 runs (65 to 87 atoms): 1 to 2 s each on one shared H100.", "rev-vdW-DF2 relaxation of a slab in our DFT code, 40 runs (64 to 87 atoms): 22 to 109 s each on 16 vCPUs (AMD EPYC).", "rev-vdW-DF2 single point on a slab in our DFT code, with a search for lower electronic states, 12 runs (64 to 87 atoms): 13 to 265 s each on 16 vCPUs (AMD EPYC).", "r²SCAN+rVV10 single point on a slab in our DFT code, with a search for lower electronic states, 11 runs (64 to 87 atoms): 57 to 162 s each on 16 vCPUs (AMD EPYC).", "optB88-vdW single point on a slab in our DFT code, with a search for lower electronic states, 11 runs (64 to 87 atoms): 25 to 44 s each on 16 vCPUs (AMD EPYC).", "RPBE single point on a slab in our DFT code, with a search for lower electronic states, 11 runs (64 to 87 atoms): 15 to 35 s each on 16 vCPUs (AMD EPYC).", "rev-vdW-DF2 force constants of an adsorbate by finite differences in our DFT code, 10 runs (65 to 87 atoms): 43 to 99 s each on 16 vCPUs (AMD EPYC)."]}